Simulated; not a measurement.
{"material": "amorphous Sb₃₁Ge₂₀S₄₉", "family": "infrared chalcogenide glasses", "design": {"base": "S", "second": "Sb", "second_percent": 31, "third": "Ge", "third_percent": 20, "fourth": null, "fourth_percent": 0}, "nominal_atomic_percent": {"Ge": 20.0, "S": 49.0, "Sb": 31.0}, "method": "One cell of this glass, which learned potentials quenched from the melt and DFT then relaxed. One cell's values scatter about the glass's. The melts were cooled under a load, which was chosen to bring six trial glasses near their measured densities. So fast a quench leaves more disorder than a real glass has, and the composition may really crystallise or unmix. VASP then calculated the cells in r²SCAN+rVV10 at one k-point, without spin. A cell counts as relaxed if no force is over 0.15 eV/Å. A learned potential proposes how the ions follow a strain or a field, and directions in which it slides are pinned. That can leave one cell's modulus a fifth too high. The moduli are Voigt's averages, an upper bound. Neighbours are counted within 0.4 Å of the sum of their covalent radii but not across four-membered rings, and their means are over the atoms. The mean bond length averages each kind of bond's median. The formation energy is from the elements' crystals and molecules, whose runs had their own cutoff and k-meshes, with no correction. The electrons' responses are plain r²SCAN's. The spectrum is of independent electrons on a finer mesh, with the empty bands raised by HSE06's shift. Tauc's line is fitted where α is 100,000 to 400,000 per cm. The index is at 1550 nm, from that spectrum alone. The index leaves out the defects' absorption, below the Tauc gap or under 0.25 eV in r²SCAN. A nearly gapless cell's index can be a fifth from the others'.", "check_against_measurements": {"summary": "Against measurements on chalcogenide films and glasses, this method's mean error, and its root-mean-square error in a change, were: density 3% low and 4% (32 cases, and 1 with no value); Young's modulus 14% low and 20% (32 cases); index 7% high and 11% (18 cases); dielectric constant κ 4% high and 24% (8 cases, and 2 with no value); Tauc gap 22% low and 29% (27 cases). Over amorphous materials of all sorts, they were 1% high and 2% for 50 bond lengths, and 1% high and 13% for 53 coordination numbers. Between like materials the Tauc gap did no better than predicting no change. There were too few cases to judge dielectric constant κ. No formation energy or thermal conductivity was compared.", "properties": {"density": {"bar": "met", "least_change_taken_as_resolved": "10%"}, "Young's modulus": {"bar": "missed, with an error in a change of 20%, against a bar of 13% and 44% for predicting no change", "least_change_taken_as_resolved": "22%"}, "refractive index": {"bar": "missed, with an error in a change of 11%, against a bar of 3.5% and 22% for predicting no change", "least_change_taken_as_resolved": "13%"}, "mean bond length": {"bar": "missed, with an error in a change of 2.7% among films, against a bar of 2% and 22% for predicting no change", "least_change_taken_as_resolved": "4%"}, "mean coordination number": {"bar": "missed, with an error in a change of 13% (15% among films), against a bar of 10% and 69% for predicting no change", "least_change_taken_as_resolved": "17%"}}, "failed": {"Tauc gap, between like materials": "an error in a change of 29%, against a bar of 9% and 24% for predicting no change"}}, "atoms_in_the_cell": {"Ge": 20, "S": 50, "Sb": 32}, "density_g_per_cm3": 4.146, "youngs_modulus_gpa": 23.749, "mean_coordination": 2.725, "mean_bond_length_angstrom": 2.477, "formation_energy_ev_per_atom": -0.169, "refractive_index": 3.083, "tauc_gap_ev": 1.304, "bulk_modulus_gpa": 17.212, "shear_modulus_gpa": 9.35, "hse06_gap_between_levels_at_gamma_ev": 1.379, "failures": ["It gave no response to a field. The electrons didn't reach self-consistency."], "structure_from_the_learned_potential": {"cubic_cell_side_angstrom": 14.084, "positions_angstrom": {"Ge": [[1.645, 0.657, 7.608], [0.871, 7.052, 3.268], [1.678, 2.67, 0.886], [6.179, 8.368, 8.032], [12.024, 4.707, 3.5], [11.705, 9.333, 1.303], [7.683, 13.706, 3.628], [2.938, 5.771, 2.244], [5.514, 3.684, 4.335], [1.04, 3.033, 7.972], [10.657, 6.041, 0.665], [9.74, 13.741, 0.968], [9.359, 7.217, 7.927], [13.729, 1.487, 3.395], [3.874, 3.416, 6.356], [11.09, 12.148, 3.662], [1.146, 10.745, 11.251], [8.975, 0.39, 11.757], [14.056, 12.571, 5.317], [8.696, 10.834, 7.12]], "S": [[1.717, 4.212, 6.1], [5.712, 3.51, 1.145], [10.424, 0.968, 13.356], [8.894, 4.764, 0.017], [8.89, 11.809, 3.907], [2.777, 12.131, 2.751], [13.887, 7.825, 1.368], [3.352, 1.183, 0.969], [10.43, 4.193, 10.601], [12.239, 4.561, 1.275], [5.591, 5.74, 12.596], [1.333, 6.54, 9.069], [6.57, 13.566, 9.193], [7.195, 1.78, 11.994], [10.584, 5.516, 7.102], [7.346, 6.556, 8.63], [11.833, 13.147, 5.496], [5.89, 12.837, 2.661], [13.151, 6.361, 4.503], [7.095, 10.242, 8.753], [7.534, 2.695, 8.336], [2.319, 4.448, 13.78], [3.492, 7.848, 1.251], [1.086, 3.31, 2.888], [10.314, 7.652, 2.136], [8.748, 1.102, 2.385], [10.135, 0.64, 9.904], [4.403, 4.728, 8.172], [9.401, 8.738, 6.328], [11.357, 6.987, 12.857], [11.845, 10.045, 3.634], [0.133, 1.456, 13.86], [4.298, 11.78, 5.869], [3.874, 1.328, 7.256], [7.056, 4.863, 5.843], [10.415, 7.844, 9.762], [1.5, 1.485, 10.544], [11.771, 13.247, 1.853], [6.784, 0.581, 5.382], [13.943, 4.547, 11.417], [5.826, 8.62, 5.835], [4.623, 5.926, 4.114], [7.642, 8.389, 13.849], [1.352, 10.376, 13.502], [9.764, 4.994, 3.704], [12.281, 2.848, 4.686], [4.929, 10.939, 14.058], [1.048, 0.48, 5.2], [4.223, 8.173, 8.995], [12.847, 3.005, 8.444]], "Sb": [[3.898, 10.258, 3.942], [12.976, 13.295, 8.747], [4.586, 3.522, 13.093], [9.386, 3.779, 5.757], [7.297, 9.066, 11.437], [5.871, 13.243, 13.403], [13.363, 2.1, 11.085], [0.389, 11.121, 3.097], [7.936, 11.978, 11.88], [3.014, 6.612, 7.319], [2.091, 4.337, 10.083], [9.112, 11.227, 0.3], [13.479, 12.733, 11.531], [6.895, 6.946, 4.39], [6.761, 10.046, 1.439], [4.528, 9.377, 12.044], [3.67, 13.786, 11.653], [13.558, 8.791, 10.566], [1.393, 9.147, 4.928], [3.531, 11.321, 10.167], [5.801, 1.718, 9.891], [12.977, 9.309, 7.781], [0.809, 11.483, 7.589], [9.411, 6.225, 11.543], [1.799, 13.619, 13.95], [12.344, 5.236, 9.472], [11.021, 11.142, 8.803], [4.362, 13.773, 4.462], [8.485, 0.475, 7.976], [1.619, 7.938, 13.719], [6.704, 5.807, 0.697], [11.503, 10.612, 11.599]]}}, "structure_relaxed_by_dft": {"cubic_cell_side_angstrom": 14.069, "positions_angstrom": {"Ge": [[1.695, 0.679, 7.555], [0.683, 6.909, 3.21], [1.781, 2.705, 1.04], [6.205, 8.462, 7.98], [11.933, 4.663, 3.524], [11.634, 9.3, 1.256], [7.573, 13.444, 3.693], [2.831, 5.709, 2.272], [5.661, 3.83, 4.171], [1.097, 3.077, 7.838], [10.834, 5.926, 0.575], [9.605, 13.689, 1.004], [9.399, 7.269, 7.937], [13.539, 1.448, 3.392], [3.86, 3.589, 6.136], [10.991, 11.976, 3.637], [1.105, 10.934, 11.362], [8.244, 0.832, 12.066], [13.927, 12.49, 5.334], [8.73, 10.95, 7.19]], "S": [[1.683, 4.301, 5.994], [6.126, 3.257, 1.057], [10.082, 1.075, 13.45], [9.159, 4.61, 13.892], [8.801, 11.541, 3.854], [2.673, 11.987, 2.763], [13.69, 7.781, 1.33], [3.507, 1.246, 1.232], [10.496, 4.17, 10.445], [12.369, 4.46, 1.339], [5.699, 5.811, 12.824], [1.365, 6.551, 8.967], [6.321, 13.794, 9.316], [7.143, 2.869, 11.54], [10.622, 5.593, 7.009], [7.376, 6.643, 8.62], [11.676, 12.971, 5.511], [5.775, 12.669, 2.63], [12.928, 6.416, 4.487], [7.026, 10.364, 8.739], [7.487, 2.691, 8.077], [2.394, 4.638, 0.134], [3.262, 7.828, 1.308], [1.022, 3.202, 3.025], [10.26, 7.513, 1.995], [8.704, 0.925, 2.611], [9.683, 0.639, 10.291], [4.434, 4.834, 8.028], [9.444, 8.843, 6.386], [11.52, 6.856, 12.739], [11.785, 9.897, 3.636], [0.444, 1.497, 13.784], [4.171, 11.59, 5.901], [3.883, 1.458, 7.044], [7.14, 4.915, 5.856], [10.488, 7.828, 9.779], [1.448, 1.281, 10.346], [11.677, 13.065, 1.8], [6.671, 0.28, 5.465], [14.019, 4.537, 11.268], [5.748, 8.353, 5.812], [5.256, 6.074, 3.459], [7.561, 8.289, 13.855], [1.174, 10.425, 13.615], [9.658, 4.809, 3.622], [12.244, 2.894, 4.825], [4.82, 10.883, 0.003], [0.881, 0.429, 5.121], [4.231, 8.268, 8.951], [12.887, 3.07, 8.299]], "Sb": [[3.829, 10.112, 3.92], [12.868, 13.303, 8.9], [4.996, 3.456, 13.019], [9.393, 3.737, 5.795], [7.178, 8.99, 11.487], [6.338, 13.239, 13.282], [13.334, 2.129, 10.797], [0.318, 10.996, 3.122], [8.186, 11.62, 11.799], [3.094, 6.77, 7.243], [2.179, 4.384, 9.946], [8.98, 11.12, 0.431], [13.293, 12.792, 11.71], [7.385, 7.002, 4.497], [6.578, 9.898, 1.44], [4.401, 9.418, 12.115], [4.018, 13.949, 11.735], [13.709, 8.827, 10.566], [1.332, 8.975, 4.905], [3.541, 11.499, 10.305], [5.593, 2.049, 9.581], [12.952, 9.337, 7.795], [0.77, 11.547, 7.671], [9.465, 6.123, 11.532], [2.128, 13.719, 14.006], [12.37, 5.33, 9.362], [11.009, 11.124, 8.946], [4.315, 13.612, 4.503], [8.413, 0.424, 8.186], [1.47, 7.983, 13.707], [7.029, 5.618, 0.814], [11.568, 10.449, 11.692]]}}, "run_times": ["melt and quench on a learned NEP in LAMMPS, and an anneal on PET-MAD-S 1.6, 6 runs (98 to 102 atoms): 1,419 to 1,705 s each on 4 vCPUs (AMD EPYC).", "r²SCAN+rVV10 relaxation in VASP, 6 runs (98 to 102 atoms): 1,032 to 5,428 s each on 16 vCPUs (AMD EPYC, Intel Xeon).", "r²SCAN response to a field in VASP, 3 runs (98 to 102 atoms): 2,212 to 3,683 s each on 16 vCPUs (AMD EPYC).", "r²SCAN+rVV10 force constants in VASP, 3 runs (98 to 102 atoms): 479 to 720 s each on 16 vCPUs (AMD EPYC).", "r²SCAN+rVV10 elastic constants in VASP, 6 runs (98 to 102 atoms): 884 to 1,763 s each on 16 vCPUs (AMD EPYC).", "HSE06 levels in VASP, 4 runs (98 to 102 atoms): 166 to 223 s each on 16 vCPUs (AMD EPYC).", "r²SCAN optical spectrum in VASP, 4 runs (98 to 102 atoms): 369 to 754 s each on 16 vCPUs (AMD EPYC, Intel Xeon).", "r²SCAN response to a field in VASP, with no result: 8,094 s on 16 vCPUs (AMD EPYC)."]}